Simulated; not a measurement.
{"formula": "BaSc2Bi2O", "space_group": "P4/mmm", "property": "electric field gradients and quadrupole couplings", "method": {"name": "r²SCAN+rVV10", "program": "dft", "known_error": "In our tests on 74 crystals, 83 quadrupole couplings of various elements lay typically 10% from the measured ones, and within 25% four times in five, though small ones can be far off."}, "notes": ["The gradients are for atoms at rest. Vzz is the tensor's principal value of largest size. A coupling is the size of eQVzz/h, for the isotope's tabulated quadrupole moment Q (Stone, IAEA, INDC(NDS)-0833, 2021, and for Bi arXiv:2503.19488). The gradients are calculated with harder PAW data than usual, which can change the gradients at elements other than Bi by about a tenth.", "Spin–orbit coupling is left out, which can move the gradients at and beside Bi. In our tests it moved some heavy elements' by next to nothing, and Bi's in Bi₂Se₃ by over half."], "caution": "Some of these results are doubtful; see the notes after them.", "structure": {"cell": {"a": 4.385, "c": 8.049}, "sites": [["Ba", "1a", 0, 0, 0], ["Sc", "2e", 0, 0.5, 0.5], ["Bi", "2h", 0.5, 0.5, 0.2387], ["O", "1b", 0, 0, 0.5]], "relaxed_in": "r²SCAN+rVV10", "starting_structure": "a calculated one, made by putting other elements into a structure from the Materials Project or the Crystallography Open Database and relaxing it with the learned potential PET-OMat"}, "values": {"sites": {"Ba": {"Vzz_1e21_V_per_m2": -0.09, "asymmetry": 0.0, "isotope": "137Ba", "quadrupole_coupling_size_MHz": 0.524, "highest_NQR_line_MHz": 0.262}, "Sc": {"Vzz_1e21_V_per_m2": -4.0, "asymmetry": 0.68, "isotope": "45Sc", "quadrupole_coupling_size_MHz": 21.3, "highest_NQR_line_MHz": 4.33}, "Bi": {"Vzz_1e21_V_per_m2": 15.3, "asymmetry": 0.0, "Vzz_axis": "along c", "isotope": "209Bi", "quadrupole_coupling_size_MHz": 156, "highest_NQR_line_MHz": 26.0}, "O": {"Vzz_1e21_V_per_m2": -1.94, "asymmetry": 0.0, "isotope": "17O", "quadrupole_coupling_size_MHz": 1.2, "highest_NQR_line_MHz": 0.36}}}, "ground_state": {"method": "r²SCAN+rVV10", "program": "dft", "energy_above_hull_meV_per_atom": 24, "magnetic_order": "none"}, "notes_on_the_results": {"notes": ["By Löwdin's projections, Bi's p orbital along the axis of Vzz holds 1.25 electrons, and the two across it 1.34 each on average. These counts move charge from anions to cations, so they compare only between sites with like neighbours, and to about 0.03 electron. In our tests an imbalance of under 0.2 electron followed the gradient poorly.", "At Ba, Sc and O, a coarser mesh of k-points may change the gradient by up to a quarter, or by 0.04 × 10²¹ V/m² where it is small."]}, "run_times": {"this_property": ["r²SCAN+rVV10 single point with electric field gradients (6 atoms, 2,366 k-points, 800 eV cutoff): 31 s on 16 vCPUs (AMD EPYC).", "r²SCAN+rVV10 single point with electric field gradients (6 atoms, 1,210 k-points, 800 eV cutoff): 52 s on 4 vCPUs (AMD EPYC).", "r²SCAN+rVV10 single point (6 atoms, 576 k-points): 18 s on 4 vCPUs (AMD EPYC).", "Together these used 13 vCPU-minutes."]}}